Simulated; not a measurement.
{"formula": "Sc3InS", "space_group": "Pnma", "property": "plasma frequency and Fermi velocity", "method": {"name": "r²SCAN", "program": "The DFT code and BoltzTraP2 26.3.1", "known_error": "In our tests on 28 metals, its plasma frequencies missed the measured ones by 13% in the median and were mostly too high, most of all in the magnets Fe and FeSn, at 1.7 and 2.6 times the measured."}, "notes": ["BoltzTraP2 interpolated the bands from 616 irreducible k-points. The sums over the Fermi surface are at 300 K, without spin–orbit coupling. The plasma frequency is Drude's, unscreened. All electrons are taken to have one mean free path λ, which isn't calculated. Correlations that make electrons heavier are left out.", "These are the figures of the magnetic order that is given, and can change much with that order."], "caution": "The crystal's structure or ground state is in some doubt; see the notes after the results.", "structure": {"cell": {"a": 8.398, "b": 3.658, "c": 13.86}, "sites": [["Sc", "4c", 0.034, 0.25, 0.1126], ["Sc", "4c", 0.1651, 0.25, 0.5054], ["Sc", "4c", 0.2938, 0.25, 0.7839], ["In", "4c", 0.4257, 0.25, 0.1705], ["S", "4c", 0.156, 0.25, 0.9437]], "relaxed_in": "r²SCAN", "starting_structure": "a calculated one from the Alexandria database"}, "values": {"plasma_frequency_eV": 2.15, "rms_fermi_velocity_1e5_m_per_s": 2.54, "resistivity_times_mean_free_path_1e-16_ohm_m2": 31.1, "lowest_plasma_frequency_eV": 0.87, "highest_plasma_frequency_eV": 3.39, "resistivity_times_mean_free_path_along_best_axis_1e-16_ohm_m2": 14.0, "resistivity_times_mean_free_path_along_worst_axis_1e-16_ohm_m2": 123}, "ground_state": {"method": "r²SCAN", "program": "dft", "energy_above_hull_meV_per_atom": 7, "magnetic_order": "antiferromagnetic", "kind_of_order_is_decided_in_this_method": false}, "notes_on_the_results": {"notes": ["The plasma frequency is 3.39 eV along b, 1.28 along a and 0.87 along c, with a root mean square of 2.15.", "The resistivity times λ is 14.0 × 10⁻¹⁶ Ω m² along b, 59.1 along a and 123 along c, with a harmonic mean of 31.1.", "The remaining notes are on the crystal's structure and ground state.", "The magnetic order is undecided, since the lowest states are too close to rank with confidence. Only some starts reach its moments, and DFT often gives such a metal moments that the real one lacks, so this one's may not be real."]}, "run_times": {"this_property": ["r²SCAN single point with band energies, 7 runs (20 atoms, 210 k-points, spin-polarised): from 91 s (bands at 48 k-points) to 5.6 min (bands at 616 k-points) on 16 vCPUs (AMD EPYC), summing to 24 min.", "BoltzTraP2, band interpolation and Boltzmann transport, 4 runs (20 atoms, 28 bands): from 4 s (48 irreducible k-points) to 7 s (616 irreducible k-points) on 4 vCPUs (AMD EPYC), summing to 20 s.", "Together these used 6.4 vCPU-hours."]}}